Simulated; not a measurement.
{"formula": "Fe2Pd6Pt", "space_group": "P2_1/c", "property": "electric field gradients and quadrupole couplings", "method": {"name": "r²SCAN", "program": "our DFT code", "known_error": "These runs use our DFT code's usual PAW data, as the ground state did."}, "notes": ["The gradients are for atoms at rest. Vzz is the tensor's principal value of largest size. A coupling is the size of eQVzz/h, for the isotope's tabulated quadrupole moment Q (Stone, IAEA, INDC(NDS)-0833, 2021). A site's number counts its element's sites in the structure's order.", "Spin–orbit coupling is left out, which can move the gradients at and beside Pt. In our tests it moved some heavy elements' by next to nothing, and Bi's in Bi₂Se₃ by over half.", "We haven't compared a gradient at Pt with measurement, so the known error doesn't cover it.", "The gradients are those of the magnetic state, whose order, uneven filling of the orbitals or slight distortion can give a site a gradient or an asymmetry that the structure's symmetry forbids. Where it makes a site's atoms differ, the largest is given. An NQR line leaves out the hyperfine field of that order, which would split it.", "The remaining notes are on the crystal's structure and ground state.", "r²SCAN puts the magnetic metals Cr, Fe and Co too low in energy beside many of their compounds, so one that has been made can seem unstable, most of all where that element is among its competing phases.", "r²SCAN can give a metal moments that are too large, or that the real one lacks, and can choose the wrong order."], "caution": "Some of these results are doubtful; see the notes after them.", "values": {"sites": {"Fe": {"Vzz_1e21_V_per_m2": 0.6, "asymmetry": 0.98}, "Pd1": {"Vzz_1e21_V_per_m2": -3.38, "asymmetry": 0.36, "isotope": "105Pd", "quadrupole_coupling_size_MHz": 53.9, "highest_NQR_line_MHz": 15.8}, "Pd2": {"Vzz_1e21_V_per_m2": -1.42, "asymmetry": 0.65, "isotope": "105Pd", "quadrupole_coupling_size_MHz": 22.7, "highest_NQR_line_MHz": 6.36}, "Pd3": {"Vzz_1e21_V_per_m2": -3.68, "asymmetry": 0.43, "isotope": "105Pd", "quadrupole_coupling_size_MHz": 58.8, "highest_NQR_line_MHz": 17.1}, "Pt": {"Vzz_1e21_V_per_m2": -5.51, "asymmetry": 0.25, "Vzz_axis": "at 20° to its shortest bond (to Pd)"}}}, "structure": {"cell": {"a": 5.22, "b": 7.57, "c": 6.753, "beta": 97.47}, "sites": [["Fe", "4e", 0.1582, 0.1658, 0.6639], ["Pd", "4e", 0.1601, 0.6647, 0.1685], ["Pd", "4e", 0.3277, 0.5011, 0.8365], ["Pd", "4e", 0.4698, 0.1712, 0.9901], ["Pt", "2a", 0, 0, 0]], "relaxed_in": "r²SCAN", "starting_structure": "a calculated one from the Alexandria database"}, "ground_state": {"method": "r²SCAN", "program": "our DFT code", "energy_above_hull_meV_per_atom": 67, "magnetic_order": "ferromagnetic"}, "notes_on_the_results": {"notes": ["By Löwdin's projections in our DFT code, Pt's d orbitals hold 9.10 electrons, and dxy + dx²−y² − (dxz + dyz)/2 − dz² is +0.01, with z along the axis of Vzz. These counts move charge from anions to cations, so they compare only between sites with like neighbours, and to about 0.03 electron. A positive imbalance makes Vzz more positive, but uneven p orbitals, which aren't counted, often outweigh it.", "The gradient at Pd1, Pd2, Pd3 and Pt is what is left of large parts that cancel. In our repeats of gradients over 0.3 × 10²¹ V/m² that passed our other checks, our DFT code's and VASP's sizes differed by over a quarter at 3 of 36 sites of Pd.", "At Fe, Pd1, Pd2 and Pd3, a coarser mesh of k-points may change the gradient by up to a quarter, or by 0.04 × 10²¹ V/m² where it is small.", "Where the asymmetry is near 1, Vzz's sign and axis say little."]}, "run_times": {"this_property": ["Our DFT code, r²SCAN single point with electric field gradients (18 atoms, 720 k-points, spin-polarised): 2.6 min on 16 vCPUs (Intel Xeon).", "Our DFT code, r²SCAN single point with electric field gradients on a coarser k-mesh as a check (18 atoms, 360 k-points, spin-polarised): 4.9 min on 16 vCPUs (Intel Xeon).", "Our DFT code, r²SCAN single point (18 atoms, 360 k-points, spin-polarised): 3.1 min on 16 vCPUs (Intel Xeon).", "Together these used 2.8 vCPU-hours."]}}